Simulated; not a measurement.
{"formula": "CeCd3", "space_group": "Fm-3m", "property": "optical response and colour of a metal", "method": {"name": "r²SCAN", "program": "dft", "known_error": "In our tests on 21 metals, its reflectance near 633 nm missed the measured one by 4 percentage points in the median, but by 19 to 28 in copper, TiN and AuAl₂, and in an earlier test by 38 in VN."}, "notes": ["The spectrum is that of independent particles, without local fields or spin–orbit coupling. The free electrons' damping isn't calculated, but taken as 0.1 eV. The transitions between bands are smeared by 0.1 eV, and their lifetimes, which would smooth peaks and dips, are left out.", "A reflectance is a flat surface's at normal incidence, and the colour is that of its mirror reflection in daylight. They and ε are means over polarisations. The film is free-standing and has that mean ε, and the sunlight is AM1.5G. The sphere is far smaller than the wavelength, and a value for a range is a mean over photon energy. The dip is the lowest clear local minimum from 390 to 750 nm, and its place is only rough.", "These are the figures of the magnetic order that is given, and can change much with that order. The plasma energy and colour can be far off if the moments are false. Correlation, which makes the electrons of a narrow f band heavier, is left out, so the real plasma energies are probably lower. r²SCAN misplaces the f levels of Ce, so the transitions from or to them are unreliable.", "The lowest plasmon is taken as the first energy at which ε₁ rises through zero with an ε₂ under 2, or under 5 if that zero is sharp. The strongest peak of energy loss can lie far higher. Over 8 eV ε₁ often grazes zero, so the plasmon can be many eV wide, and another zero could have counted. Its energy hasn't been tested against measurement.", "The remaining notes are on the crystal's structure and ground state.", "r²SCAN leaves the 4f electron of trivalent Ce at the Fermi level, which can make an insulator a metal. A partly filled 4f shell has several states in r²SCAN, and a calculation can end in one that is up to 0.1 eV per atom above the lowest.", "r²SCAN can give a metal moments that are too large, or that the real one lacks, and can choose the wrong order."], "caution": "The crystal's structure or ground state is in some doubt; see the notes after the results.", "structure": {"cell": {"a": 7.3}, "sites": [["Ce", "4a", 0, 0, 0], ["Cd", "4b", 0.5, 0.5, 0.5], ["Cd", "8c", 0.25, 0.25, 0.25]], "relaxed_in": "r²SCAN", "starting_structure": "a calculated one from the Materials Project"}, "values": {"unscreened_plasma_energy_of_free_electrons_eV": 4.5, "lowest_plasmon_eV": 9.71, "interband_onset_eV": null, "reflectance_percent": {"450 nm": 47, "550 nm": 54, "633 nm": 57, "650 nm": 57}, "permittivity_at_633_nm": {"ε1": -3.3, "ε2": 19}, "dip_in_reflectance": {"wavelength_nm": 460, "reflectance_percent": 47}, "interband_ε2": {"0.5 eV": 18, "0.75 eV": 21, "1 eV": 32, "1.25 eV": 30, "1.5 eV": 25, "2 eV": 19, "3 eV": 16, "5 eV": 5.6}, "plasmonic_quality_−ε1/ε2_at_633_nm": 0.17, "colour_CIELAB": {"L*": 78, "a*": 1, "b*": 6, "C*": 6}, "sunlight_absorbed_by_an_opaque_piece_percent": 43, "daylight_through_a_10_nm_film_percent": 27, "absorption_of_a_small_sphere_in_water_um2_per_um3": {"400 to 700 nm": 16, "700 to 1350 nm": 5.2}, "mean_interband_ε2_from_800_to_2500_nm": 26}, "ground_state": {"method": "r²SCAN", "program": "dft", "energy_above_hull_meV_per_atom": 0, "magnetic_order": "antiferromagnetic", "kind_of_order_is_decided_in_this_method": false}, "notes_on_the_results": {"notes": ["The mean ε₁ first rises through zero at 0.80 eV, but with an ε₂ of 25 that is too damped to count as a plasmon. The lowest zero that is sharp, or has little loss, is the plasmon at 9.71 eV.", "Up to 8 eV, the mean ε₂ of the transitions between bands has local peaks of 34 at 1.1 eV and 17 at 3.1 eV. It is already over 1 at 0.3 eV, the lowest energy that is looked at, so no onset is given. A clear window, in which it stays under 1 just above the plasmon, is looked for only where the plasmon lies under 5 eV.", "The absorption of a small sphere of it in water has no strong, clear peak between 0.5 and 5 eV, but rises to 95 μm² per μm³ by 5 eV. The sphere's plasmon needs ε₁ near −3.5 and a small ε₂.", "The remaining notes are on the crystal's structure and ground state.", "The magnetic order is undecided, since the lowest states are too close to rank with confidence."]}, "run_times": {"this_property": ["r²SCAN single point with independent-particle optics (8 atoms, 1,372 k-points, 79 empty bands, spin-polarised): 30 min on 16 vCPUs (AMD EPYC)."]}}